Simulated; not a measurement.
{"material": "amorphous Si₆₇Sr₂₀Al₁₃ oxide", "family": "silicate glasses and oxynitrides", "design": {"base": "Si", "second": "Al", "second_percent": 13, "third": "Sr", "third_percent": 20, "fourth": null, "fourth_percent": 0, "nitrogen": 0}, "nominal_atomic_percent": {"Al": 4.75, "O": 63.44, "Si": 24.5, "Sr": 7.31}, "method": "One cell of this glass, which learned potentials quenched from the melt and DFT then relaxed. One cell's values scatter about the glass's. Springs kept the hot anions from pairing. So fast a quench leaves more disorder than a real glass has, and the composition may really crystallise or unmix. VASP then calculated the cells in r²SCAN+rVV10 at one k-point, without spin. A cell counts as relaxed if no force is over 0.15 eV/Å. A learned potential proposes how the ions follow a strain or a field, and directions in which it slides are pinned. That can leave one cell's modulus a fifth too high. The moduli are Voigt's averages, an upper bound. Neighbours are counted within 1.32 times the cation's usual distance to its three nearest anions, and their means are over the cations. The mean bond length averages each kind of bond's median. The formation energy is from the elements' crystals and molecules, whose runs had their own cutoff and k-meshes, with no correction. The electrons' responses are plain r²SCAN's. The spectrum is of independent electrons on a finer mesh, with the empty bands raised by HSE06's shift. Tauc's line is fitted where α is 30,000 to 200,000 per cm, and no gap is given where it ends well below the cells' lowest transitions. The index is at 633 nm, from ε∞ in a finite field, with that spectrum's dispersion.", "check_against_measurements": {"summary": "Against measurements on dense films and bulk glasses of oxides and oxynitrides, this method's mean error, and its root-mean-square error in a change, were: density 1% low and 5% (45 cases); Young's modulus 18% low and 21% (29 cases); index 1% high and 3% (34 cases); dielectric constant κ 3% low and 37% (76 cases); Tauc gap 13% low and 23% (31 cases, and 1 with no value). Over amorphous materials of all sorts, they were 1% high and 2% for 50 bond lengths, and 1% high and 13% for 53 coordination numbers. No formation energy or thermal conductivity was compared.", "properties": {"density": {"bar": "met", "least_change_taken_as_resolved": "12%"}, "Young's modulus": {"bar": "missed, with an error in a change of 21% (23% among films), against a bar of 11% and 64% for predicting no change", "least_change_taken_as_resolved": "26%"}, "refractive index": {"bar": "missed, with an error in a change of 4.1% among films, against a bar of 3.5% and 19% for predicting no change", "least_change_taken_as_resolved": "7%"}, "dielectric constant κ": {"bar": "missed, with an error in a change of 37% (45% among films), against a bar of 15% and 90% for predicting no change", "least_change_taken_as_resolved": "57%"}, "Tauc gap": {"bar": "missed, with an error in a change of 23%, against a bar of 9% and 39% for predicting no change", "least_change_taken_as_resolved": "26%"}, "mean bond length": {"bar": "missed, with an error in a change of 2.7% among films, against a bar of 2% and 22% for predicting no change", "least_change_taken_as_resolved": "4%"}, "mean coordination number": {"bar": "missed, with an error in a change of 13% (15% among films), against a bar of 10% and 69% for predicting no change", "least_change_taken_as_resolved": "17%"}}}, "atoms_in_the_cell": {"Al": 4, "O": 61, "Si": 24, "Sr": 7}, "density_g_per_cm3": 2.798, "mean_coordination": 4.429, "mean_bond_length_angstrom": 1.884, "formation_energy_ev_per_atom": -3.072, "static_dielectric_constant": 5.8, "refractive_index": 1.543, "tauc_gap_ev": 6.388, "electronic_dielectric_constant": 2.351, "hse06_gap_between_levels_at_gamma_ev": 5.406, "failures": ["It gave no elastic constants. They came out unstable, which this method's noise can cause."], "structure_from_the_learned_potential": {"cubic_cell_side_angstrom": 11.269, "positions_angstrom": {"Al": [[4.154, 9.886, 7.278], [0.778, 3.968, 10.712], [4.482, 1.643, 10.722], [10.987, 2.0, 4.589]], "O": [[8.0, 10.847, 7.433], [9.501, 5.694, 7.499], [6.875, 2.429, 3.302], [0.16, 5.623, 10.188], [8.448, 1.543, 0.498], [0.365, 1.314, 8.081], [4.376, 7.967, 4.229], [4.881, 3.911, 4.444], [3.969, 2.897, 6.666], [5.487, 10.262, 8.606], [3.204, 8.97, 2.033], [10.305, 0.059, 1.406], [9.183, 9.869, 3.373], [0.643, 9.736, 8.014], [1.918, 2.74, 2.743], [3.924, 5.067, 0.282], [0.062, 5.555, 5.583], [8.212, 10.279, 11.222], [2.453, 9.748, 4.358], [2.732, 6.413, 9.608], [7.052, 5.204, 7.749], [2.3, 3.894, 9.898], [7.852, 7.264, 6.073], [0.353, 4.201, 1.096], [5.377, 8.654, 10.69], [4.843, 6.925, 1.938], [0.155, 2.384, 10.435], [8.151, 4.594, 5.457], [4.719, 4.673, 9.051], [4.749, 5.47, 6.566], [0.591, 9.656, 2.562], [8.062, 4.075, 0.614], [5.856, 9.353, 2.624], [1.003, 8.266, 10.051], [3.181, 8.675, 6.569], [1.34, 11.103, 10.121], [0.684, 6.614, 7.908], [5.665, 10.019, 6.241], [10.018, 2.239, 6.124], [5.892, 1.199, 7.214], [4.115, 1.77, 9.059], [5.706, 4.473, 2.091], [1.879, 7.246, 4.797], [4.703, 11.144, 11.041], [2.557, 4.757, 5.465], [1.212, 5.243, 3.264], [3.237, 9.596, 9.195], [3.453, 0.238, 7.026], [6.048, 2.258, 11.238], [8.024, 3.014, 9.499], [10.089, 0.248, 9.998], [4.444, 2.008, 2.671], [7.832, 7.626, 9.76], [6.24, 6.184, 11.173], [5.492, 7.094, 8.681], [2.539, 0.236, 2.404], [3.121, 2.003, 0.467], [1.117, 2.164, 5.727], [10.745, 3.252, 3.417], [0.179, 3.956, 7.673], [11.031, 0.379, 4.01]], "Si": [[4.669, 9.933, 10.028], [11.074, 5.475, 7.171], [6.448, 10.915, 7.339], [2.155, 9.987, 2.743], [5.489, 3.178, 3.118], [1.522, 9.67, 9.328], [7.607, 2.776, 11.039], [5.49, 5.632, 7.992], [6.296, 7.436, 10.092], [4.275, 1.566, 7.512], [3.027, 8.344, 5.02], [5.205, 5.634, 1.068], [10.494, 10.578, 2.851], [4.044, 4.236, 5.766], [1.461, 5.703, 4.769], [0.752, 3.849, 2.567], [8.107, 5.782, 6.514], [4.623, 8.358, 2.629], [0.135, 2.493, 6.983], [3.431, 4.984, 10.006], [0.247, 0.998, 9.703], [9.26, 0.174, 0.165], [1.143, 6.72, 9.487], [2.968, 1.75, 2.019]], "Sr": [[6.556, 0.151, 1.608], [8.804, 5.365, 10.02], [7.335, 9.003, 4.618], [9.216, 9.414, 8.974], [1.207, 10.927, 6.103], [8.475, 4.136, 3.002], [7.864, 2.692, 7.15]]}}, "structure_relaxed_by_dft": {"cubic_cell_side_angstrom": 11.206, "positions_angstrom": {"Al": [[4.115, 9.812, 7.293], [0.781, 3.92, 10.613], [4.434, 1.639, 10.692], [10.906, 1.989, 4.543]], "O": [[7.969, 10.832, 7.342], [9.476, 5.651, 7.505], [6.882, 2.388, 3.328], [0.18, 5.586, 10.119], [8.4, 1.512, 0.441], [0.394, 1.284, 8.004], [4.36, 7.892, 4.221], [4.862, 3.844, 4.455], [3.873, 2.9, 6.667], [5.493, 10.238, 8.602], [3.182, 8.886, 2.016], [10.255, 0.025, 1.343], [9.092, 9.799, 3.3], [0.635, 9.667, 7.978], [1.925, 2.741, 2.786], [3.901, 4.966, 0.295], [0.033, 5.55, 5.542], [8.133, 10.185, 11.119], [2.477, 9.714, 4.34], [2.762, 6.372, 9.575], [7.026, 5.226, 7.709], [2.292, 3.846, 9.782], [7.911, 7.375, 6.206], [0.376, 4.134, 1.058], [5.357, 8.605, 10.676], [4.828, 6.846, 1.937], [0.099, 2.367, 10.333], [8.1, 4.72, 5.393], [4.737, 4.639, 9.01], [4.706, 5.457, 6.53], [0.574, 9.562, 2.557], [8.014, 4.045, 0.614], [5.83, 9.281, 2.613], [1.037, 8.22, 10.03], [3.157, 8.599, 6.565], [1.351, 11.049, 10.076], [0.737, 6.593, 7.855], [5.608, 9.955, 6.233], [9.954, 2.253, 6.083], [5.831, 1.219, 7.164], [4.066, 1.742, 9.035], [5.695, 4.409, 2.105], [1.838, 7.245, 4.74], [4.656, 11.088, 11.039], [2.52, 4.752, 5.401], [1.175, 5.25, 3.206], [3.246, 9.548, 9.142], [3.403, 0.221, 7.002], [5.996, 2.258, 11.19], [7.948, 3.018, 9.415], [10.024, 0.196, 9.881], [4.44, 1.943, 2.674], [7.802, 7.578, 9.719], [6.2, 6.116, 11.1], [5.446, 7.096, 8.631], [2.481, 0.226, 2.368], [3.073, 2.028, 0.482], [1.114, 2.141, 5.653], [10.665, 3.247, 3.383], [0.233, 3.936, 7.622], [10.931, 0.374, 3.955]], "Si": [[4.666, 9.89, 10.009], [11.043, 5.452, 7.14], [6.409, 10.879, 7.3], [2.138, 9.91, 2.727], [5.481, 3.118, 3.136], [1.527, 9.616, 9.289], [7.551, 2.758, 10.959], [5.459, 5.627, 7.946], [6.264, 7.395, 10.049], [4.212, 1.558, 7.483], [3.017, 8.297, 5.01], [5.185, 5.553, 1.066], [10.42, 10.501, 2.799], [3.991, 4.217, 5.743], [1.423, 5.701, 4.715], [0.748, 3.829, 2.545], [8.099, 5.845, 6.523], [4.601, 8.281, 2.617], [0.153, 2.479, 6.927], [3.431, 4.921, 9.946], [0.237, 0.973, 9.622], [9.195, 0.136, 0.11], [1.175, 6.686, 9.441], [2.946, 1.738, 2.032]], "Sr": [[6.538, 0.138, 1.626], [8.772, 5.341, 9.992], [7.29, 8.978, 4.619], [9.151, 9.314, 8.82], [1.173, 10.851, 6.054], [8.417, 4.18, 2.981], [7.785, 2.746, 7.063]]}}, "run_times": ["melt and quench on the learned potential PET-MAD-S 1.6 (with VASP's single points, to correct its pressure), 6 runs (96 to 101 atoms): 5,973 to 8,801 s each on 4 vCPUs (AMD EPYC).", "r²SCAN+rVV10 relaxation in VASP, 6 runs (96 to 101 atoms): 318 to 722 s each on 16 vCPUs (AMD EPYC, Intel Xeon).", "r²SCAN response to a field in VASP, 4 runs (96 to 101 atoms): 1,584 to 2,069 s each on 16 vCPUs (AMD EPYC).", "r²SCAN response to a field in VASP (again, by damped steps, as the Born charges had missed their sum rule), 2 runs (96 atoms): 2,447 to 2,453 s each on 16 vCPUs (AMD EPYC).", "r²SCAN+rVV10 force constants in VASP, 4 runs (96 to 101 atoms): 578 to 661 s each on 16 vCPUs (AMD EPYC, Intel Xeon).", "r²SCAN+rVV10 elastic constants in VASP, 5 runs (96 to 101 atoms): 639 to 1,268 s each on 16 vCPUs (AMD EPYC, Intel Xeon).", "HSE06 levels in VASP, 4 runs (96 to 101 atoms): 165 to 235 s each on 16 vCPUs (AMD EPYC, Intel Xeon).", "r²SCAN optical spectrum in VASP, 4 runs (96 to 101 atoms): 678 to 702 s each on 16 vCPUs (AMD EPYC).", "r²SCAN+rVV10 elastic constants in VASP, with no result: 1,467 s on 16 vCPUs (AMD EPYC)."]}